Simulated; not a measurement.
{"formula": "Ba8As3PCl4", "space_group": "R-3m", "property": "effective masses", "method": {"name": "r²SCAN+rVV10 without spin–orbit coupling or phonons, as the bare bands' conductivity masses, averaged over each edge's carriers at 300 K", "program": "The DFT code and BoltzTraP2 26.3.1", "known_error": "We have no test on bands as narrow as its holes', whose masses depend strongly on the functional, and whose real carriers often hop as small polarons, while in our tests the electrons' masses of 12 semiconductors were 8% off HSE06's."}, "notes": ["A carrier's mass is the harmonic mean over directions.", "The distance to the next band is the least at one k-point, among the states within 0.1 eV of the edge.", "Spin–orbit coupling splits a degenerate valence top, and can make the holes' density-of-states mass lighter.", "The calculated cell is nearly 4 copies of a smaller one. That folds the bands, so the next band can be the same one, brought from another wavevector.", "The remaining notes are on the crystal's structure and ground state.", "The gap in r²SCAN+rVV10 is typically 20 to 30% too narrow, by our tests."], "structure": {"cell": {"a": 9.414, "c": 22.278}, "sites": [["Ba", "6c", 0, 0, 0.2439], ["Ba", "18h", 0.1651, 0.8349, 0.5767], ["As", "9d", 0.5, 0, 0.5], ["P", "3b", 0, 0, 0.5], ["Cl", "3a", 0, 0, 0], ["Cl", "9e", 0.5, 0, 0]], "relaxed_in": "r²SCAN+rVV10", "starting_structure": "a calculated one from the Alexandria database"}, "values": {"electron_mass_mₑ": 0.48, "electron_masses_by_direction_mₑ": {"in the ab plane": 0.49, "along c": 0.46}, "electron_density_of_states_mass_mₑ": 1.1, "effective_density_of_conduction_states_at_300_K_per_cm3": 2.7e+19, "distance_to_the_next_conduction_band_eV": 0.0, "hole_mass_mₑ": 3.5, "hole_masses_by_direction_mₑ": {"in the ab plane": 2.6, "along c": 9.7}, "hole_density_of_states_mass_mₑ": 9.6, "effective_density_of_valence_states_at_300_K_per_cm3": 7.4e+20, "distance_to_the_next_valence_band_eV": 0.0}, "ground_state": {"method": "r²SCAN+rVV10", "program": "dft", "energy_above_hull_meV_per_atom": 1, "magnetic_order": "none"}, "notes_on_the_results": {"notes": ["Three bands meet at the conduction bottom, to within 5 meV.", "Two bands meet at the valence top, to within 5 meV."]}, "run_times": {"this_property": ["r²SCAN+rVV10 single point with band energies, 6 runs (16 atoms, 16 k-points): from 12 s (bands at 16 k-points) to 62 s (bands at 320 k-points) on 16 vCPUs (Intel Xeon), summing to 3.5 min.", "r²SCAN+rVV10 single point with band energies (16 atoms, 16 k-points, bands at 1 k-point): 14 s on 4 vCPUs (Intel Xeon).", "BoltzTraP2, band interpolation and Boltzmann transport (16 atoms, 11 bands, 534 irreducible k-points): 8 s on 4 vCPUs (AMD EPYC).", "Together these used 57 vCPU-minutes."]}}